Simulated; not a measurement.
{"material": "amorphous SiO₂/largely crystalline HfO₂ with an oxide layer of 50% Lu and 50% P", "family": "dipole layers between amorphous silica and largely crystalline hafnia", "design": {"dopant": "P", "codopant": "Lu", "share": 50}, "added_cations_1e14_per_cm2": {"Lu": 3.63, "P": 3.63}, "method": "Learned potentials made this structure. NEP89 quenched the two films, and PET-MAD relaxed them, and then, with every mass set to 25 u, melted the middle of the stack at 5000 K, held it at 3200 K for 4.5 ps, cooled it to 1400 K in 9 ps and then to 100 K, and relaxed it. r²SCAN at 500 eV (PAW, Γ point, dipole correction) then relaxed it for up to 12 steps, towards 0.12 eV/Å. Atoms tagged 0 stayed where the potentials put them, and those tagged 2 moved as one body. The undoped stacks' and crystalline oxides' values were calculated beforehand in the DFT code, with the same PAW files. A threshold shift is the vacuum step of a blank, which is the same stack with a layer of HfO₂, less this stack's. In trials with P alone, no chain of bonds joined the silica to the hafnia in 3 of 16 cells. The shift of such a cell is that of two separate faces with the oxide between them, and not of a bonded gate stack.", "check_against_measurements": "This method missed its check: for six elements, differences between mean shifts were 0.32 V off, where 0.25 was allowed and predicting no change gives 0.44. That supports a large change's direction, and not its size. The other quantities are unchecked. No measured shift was compared for Lu. No measured shift was compared for P.", "limits": "There is no silicon channel, gate metal or fixed charge, and the layer was put at the interface by hand. The potentials have no explicit long-range electrostatics. PET-MAD's energies favour large dipoles more than r²SCAN's do, so it probably exaggerates differences between layers. The slab's free faces can set its gap. The melt's height is fixed by an assumed volume for each oxide, which the added thickness mostly repeats.", "note": "This is one small glass. Its step scatters from glass to glass by 0.6 to 1.2 V, depending on the layer, so only the mean of many is a prediction. A state's shares are as the DFT code divides it among the atoms, and another division would give other shares.", "zero_of_the_shifts": "The blank only adds HfO₂ to HfO₂, which should shift nothing, yet its vacuum step lies 0.26 ± 0.05 V from that of the stack with no layer, for an unknown cause. So the zero of these shifts is unsure by about that much, and those from the blank were mostly more negative than the measured ones.", "threshold_shift_of_all_cells_V": {"mean": -0.295, "standard_error": 0.094, "cells": 126, "mean_from_the_stack_with_no_layer": -0.034}, "r2SCAN": {"vacuum_step_hafnia_less_silica_eV": -1.724, "slab_gap_eV": 4.06, "highest_filled_state_shares": {"Si": 0.0, "O": 0.93, "Hf": 0.05, "P": 0.0, "Lu": 0.02}, "lowest_empty_state_shares": {"Si": 0.0, "O": 0.4, "Hf": 0.6, "P": 0.0, "Lu": 0.0}, "threshold_shift_V": -0.129, "largest_force_left_eV_per_angstrom": 0.099, "dopants": {"Lu": {"effective_coordination_number": 4.99, "oxygen_bond_angstrom": 2.199, "share_of_its_oxygens_on_Si": 0.26, "share_of_its_oxygens_on_Hf": 0.47}, "P": {"effective_coordination_number": 3.93, "oxygen_bond_angstrom": 1.537, "share_of_its_oxygens_on_Si": 0.25, "share_of_its_oxygens_on_Hf": 0.44}}, "Si_O_Si_bridges": 43, "oxygens_on_one_Si": 10, "O_O_bonds": 0}, "structure_from_the_learned_potentials": {"cell_angstrom": [10.5, 10.5, 30.0], "elements": "Si Si Si O O O O O Si O O O O O O O O O Si O Si O O O Si O O O O O Si O Si O O Si Si O Si Si Si O O O Si O O O Si O O Si O Si Si O O O O O O O O Si O O O Si Si O Si Si Hf O O Hf Hf O Hf O O O O O O Hf O Hf O Hf Hf O O Hf Hf O O O O Hf O O Hf O O O O Hf Hf Hf O Hf O O O O O Hf O O O O O Hf O Hf Hf O Hf O O O Hf O Hf O O O O O Hf O O O P Lu P O O O O O Lu P O P O O O O Lu O Lu O O O O O", "tags": "101000110010010110110100101010110101100011110110011011010001100101011000122122212221121222221212122211121121112211112121112121221111222221211121111111111111111111111111", "positions_angstrom": [[4.443, 7.972, 11.503], [5.356, 6.507, 6.091], [5.607, 1.45, 9.4], [4.18, 5.397, 5.93], [1.628, 4.806, 5.858], [1.114, 8.47, 8.025], [4.814, 1.725, 10.84], [4.865, 6.661, 12.393], [8.049, 5.33, 6.303], [6.78, 2.412, 8.756], [1.225, 1.572, 14.54], [6.089, 2.103, 6.239], [2.906, 4.525, 8.154], [2.134, 4.422, 15.252], [0.042, 10.028, 6.226], [7.786, 3.945, 14.3], [2.836, 7.913, 11.418], [6.75, 5.894, 5.498], [3.03, 5.557, 9.43], [4.751, 9.47, 11.995], [1.043, 8.726, 6.433], [5.3, 7.892, 10.109], [2.514, 9.02, 5.874], [9.442, 9.755, 8.559], [0.269, 2.021, 9.629], [4.476, 9.098, 7.777], [0.195, 7.262, 12.144], [7.927, 3.803, 6.811], [1.962, 10.291, 12.651], [8.487, 1.21, 7.008], [9.269, 3.641, 10.47], [1.284, 1.243, 10.581], [0.017, 8.71, 9.183], [8.591, 3.615, 12.0], [3.513, 2.834, 6.217], [2.131, 0.323, 14.177], [5.33, 0.459, 14.484], [0.571, 7.324, 5.772], [4.574, 1.642, 6.59], [4.758, 7.742, 8.611], [2.174, 4.528, 13.643], [9.124, 2.088, 9.966], [6.319, 0.117, 10.123], [3.716, 0.574, 14.433], [0.358, 5.767, 6.212], [0.385, 3.605, 10.09], [0.571, 9.329, 10.558], [5.62, 6.753, 7.674], [9.351, 6.058, 8.737], [1.78, 5.8, 10.454], [8.715, 4.957, 9.754], [4.083, 9.208, 6.196], [4.249, 5.018, 10.436], [1.664, 6.838, 11.733], [9.804, 0.37, 7.43], [9.706, 7.373, 9.548], [4.896, 7.964, 5.472], [0.142, 5.61, 7.832], [4.504, 1.344, 8.195], [6.037, 0.752, 13.019], [3.629, 4.192, 12.917], [0.369, 1.413, 8.135], [4.37, 0.25, 5.773], [4.697, 5.071, 12.016], [9.456, 5.36, 5.476], [9.99, 0.657, 12.406], [3.315, 7.041, 8.778], [0.752, 0.074, 11.602], [5.491, 0.352, 11.55], [8.207, 6.273, 7.623], [3.06, 4.377, 6.531], [7.349, 2.369, 7.22], [4.853, 10.116, 20.347], [10.051, 5.304, 24.472], [6.554, 8.111, 24.527], [8.213, 10.115, 20.356], [1.305, 9.262, 24.096], [10.053, 0.054, 24.473], [8.302, 4.012, 24.101], [9.856, 5.258, 15.959], [1.303, 7.792, 22.706], [1.301, 5.268, 22.514], [3.052, 5.305, 24.468], [1.39, 1.448, 18.98], [10.185, 1.251, 20.944], [3.053, 1.429, 22.998], [10.029, 6.525, 20.783], [8.305, 9.261, 24.101], [6.55, 2.862, 24.528], [6.552, 1.425, 23.003], [1.302, 4.012, 24.096], [8.3, 2.541, 22.714], [5.247, 3.369, 19.648], [3.054, 6.679, 22.998], [8.392, 5.248, 20.37], [4.811, 0.018, 22.515], [4.768, 1.009, 18.825], [3.054, 8.115, 24.523], [4.808, 5.269, 22.516], [4.803, 4.012, 24.098], [2.825, 3.949, 20.384], [3.089, 6.485, 20.69], [1.304, 10.467, 20.418], [8.304, 7.792, 22.712], [4.669, 5.898, 18.634], [8.538, 5.981, 18.517], [8.302, 5.265, 22.518], [3.247, 7.617, 18.719], [6.508, 8.961, 17.13], [3.28, 2.392, 19.193], [4.805, 7.793, 22.71], [10.051, 1.426, 23.0], [10.183, 9.28, 20.14], [8.569, 1.124, 19.011], [1.034, 7.175, 15.657], [6.484, 9.136, 20.76], [8.302, 0.016, 22.518], [1.166, 5.25, 16.792], [6.552, 5.302, 24.475], [0.701, 4.046, 18.407], [6.523, 5.966, 20.83], [8.051, 3.491, 19.505], [1.301, 0.018, 22.514], [10.005, 2.54, 19.386], [10.056, 8.114, 24.524], [6.69, 2.062, 18.934], [4.806, 9.262, 24.098], [1.301, 2.541, 22.706], [1.193, 5.258, 20.264], [7.948, 9.024, 18.616], [2.911, 9.169, 20.054], [10.168, 3.986, 20.751], [6.554, 6.676, 23.002], [4.803, 2.543, 22.708], [10.052, 6.677, 22.999], [6.553, 0.052, 24.476], [3.054, 0.055, 24.466], [10.436, 8.975, 16.948], [3.051, 2.865, 24.522], [6.589, 1.135, 20.767], [4.708, 5.064, 20.498], [3.14, 1.149, 20.886], [10.053, 2.864, 24.525], [1.276, 6.584, 18.616], [7.228, 1.746, 16.118], [7.728, 5.323, 16.57], [4.275, 5.132, 17.276], [0.62, 4.079, 13.252], [1.586, 9.52, 15.063], [6.907, 0.66, 17.198], [7.25, 7.347, 16.425], [8.256, 5.959, 12.942], [9.893, 2.192, 13.793], [1.223, 8.603, 16.238], [2.065, 6.116, 13.194], [7.659, 4.571, 12.934], [7.284, 3.014, 17.014], [2.384, 8.7, 17.243], [3.529, 3.817, 17.608], [6.23, 4.463, 12.291], [9.706, 7.804, 18.618], [8.495, 1.492, 15.354], [10.282, 6.138, 13.844], [5.933, 1.815, 15.259], [5.792, 9.68, 15.328], [3.204, 6.176, 16.872], [5.486, 4.989, 16.432], [4.97, 8.684, 18.458]]}, "structure_after_r2SCAN": {"cell_angstrom": [10.5, 10.5, 30.0], "elements": "Si Si Si O O O O O Si O O O O O O O O O Si O Si O O O Si O O O O O Si O Si O O Si Si O Si Si Si O O O Si O O O Si O O Si O Si Si O O O O O O O O Si O O O Si Si O Si Si Hf O O Hf Hf O Hf O O O O O O Hf O Hf O Hf Hf O O Hf Hf O O O O Hf O O Hf O O O O Hf Hf Hf O Hf O O O O O Hf O O O O O Hf O Hf Hf O Hf O O O Hf O Hf O O O O O Hf O O O P Lu P O O O O O Lu P O P O O O O Lu O Lu O O O O O", "tags": "101000110010010110110100101010110101100011110110011011010001100101011000122122212221121222221212122211121121112211112121112121221111222221211121111111111111111111111111", "positions_angstrom": [[4.673, 7.975, 11.481], [5.356, 6.507, 6.091], [5.635, 1.414, 9.368], [4.18, 5.397, 5.93], [1.628, 4.806, 5.858], [1.114, 8.47, 8.025], [4.931, 1.646, 10.854], [5.102, 6.645, 12.324], [8.049, 5.33, 6.303], [6.78, 2.412, 8.756], [1.666, 1.55, 14.404], [6.089, 2.103, 6.239], [2.906, 4.525, 8.154], [2.542, 4.365, 15.114], [0.042, 10.028, 6.226], [7.977, 4.205, 14.273], [3.07, 7.95, 11.379], [6.75, 5.894, 5.498], [3.136, 5.539, 9.416], [5.058, 9.429, 12.03], [1.043, 8.726, 6.433], [5.427, 7.902, 10.046], [2.514, 9.02, 5.874], [9.442, 9.755, 8.559], [0.348, 2.031, 9.611], [4.476, 9.098, 7.777], [0.479, 7.372, 12.143], [7.927, 3.803, 6.811], [2.339, 10.35, 12.44], [8.487, 1.21, 7.008], [9.368, 3.641, 10.451], [1.455, 1.282, 10.477], [0.017, 8.71, 9.183], [8.828, 3.634, 12.028], [3.513, 2.834, 6.217], [2.565, 0.314, 13.98], [5.757, 0.443, 14.333], [0.571, 7.324, 5.772], [4.574, 1.642, 6.59], [4.758, 7.742, 8.611], [2.481, 4.555, 13.522], [9.214, 2.072, 10.014], [6.419, 0.077, 9.993], [4.146, 0.551, 14.255], [0.358, 5.767, 6.212], [0.465, 3.625, 10.029], [0.716, 9.345, 10.481], [5.62, 6.753, 7.674], [9.351, 6.058, 8.737], [1.964, 5.762, 10.524], [8.743, 4.929, 9.746], [4.083, 9.208, 6.196], [4.46, 5.046, 10.311], [1.92, 6.879, 11.728], [9.804, 0.37, 7.43], [9.718, 7.367, 9.569], [4.896, 7.964, 5.472], [0.142, 5.61, 7.832], [4.504, 1.344, 8.195], [6.452, 0.733, 12.866], [3.888, 4.189, 12.754], [0.369, 1.413, 8.135], [4.37, 0.25, 5.773], [4.95, 5.077, 11.88], [9.456, 5.36, 5.476], [10.314, 0.618, 12.372], [3.315, 7.041, 8.778], [1.034, 0.071, 11.495], [5.733, 0.306, 11.484], [8.207, 6.273, 7.623], [3.06, 4.377, 6.531], [7.349, 2.369, 7.22], [5.463, 10.128, 20.11], [10.689, 5.319, 24.226], [7.192, 8.126, 24.281], [8.841, 10.145, 20.119], [1.942, 9.277, 23.85], [10.691, 0.069, 24.227], [8.94, 4.027, 23.855], [10.317, 5.189, 15.771], [1.941, 7.808, 22.46], [1.939, 5.283, 22.268], [3.69, 5.32, 24.222], [2.019, 1.476, 18.751], [10.813, 1.271, 20.704], [3.691, 1.444, 22.752], [10.648, 6.544, 20.55], [8.943, 9.276, 23.855], [7.188, 2.877, 24.282], [7.19, 1.44, 22.757], [1.94, 4.028, 23.85], [8.938, 2.556, 22.468], [5.874, 3.398, 19.432], [3.692, 6.694, 22.752], [9.016, 5.267, 20.13], [5.449, 0.033, 22.269], [5.394, 1.027, 18.6], [3.692, 8.13, 24.277], [5.446, 5.284, 22.27], [5.441, 4.027, 23.852], [3.456, 3.975, 20.136], [3.716, 6.512, 20.457], [1.929, 10.491, 20.176], [8.941, 7.806, 22.466], [5.238, 5.913, 18.362], [9.136, 6.031, 18.302], [8.94, 5.28, 22.272], [3.843, 7.641, 18.468], [7.118, 8.985, 16.91], [3.903, 2.411, 18.951], [5.443, 7.808, 22.464], [10.688, 1.441, 22.755], [10.802, 9.302, 19.938], [9.188, 1.153, 18.775], [1.396, 7.217, 15.597], [7.104, 9.173, 20.516], [8.94, 0.031, 22.272], [1.636, 5.294, 16.602], [7.19, 5.318, 24.229], [1.316, 4.081, 18.212], [7.151, 5.988, 20.586], [8.681, 3.524, 19.241], [1.939, 0.033, 22.268], [10.63, 2.564, 19.165], [10.694, 8.129, 24.278], [7.307, 2.087, 18.731], [5.444, 9.277, 23.853], [1.938, 2.556, 22.461], [1.821, 5.274, 20.041], [8.561, 9.052, 18.392], [3.514, 9.191, 19.797], [10.788, 4.001, 20.535], [7.192, 6.691, 22.756], [5.441, 2.558, 22.462], [10.69, 6.692, 22.754], [7.191, 0.067, 24.231], [3.692, 0.07, 24.22], [11.065, 9.165, 16.861], [3.689, 2.88, 24.276], [7.221, 1.16, 20.548], [5.332, 5.103, 20.244], [3.764, 1.163, 20.648], [10.691, 2.879, 24.279], [1.863, 6.63, 18.42], [7.646, 1.789, 15.905], [8.205, 5.351, 16.397], [4.806, 5.151, 17.01], [0.938, 4.118, 13.12], [2.066, 9.462, 14.807], [7.495, 0.668, 16.972], [7.908, 7.411, 16.149], [8.524, 6.034, 12.706], [10.358, 2.22, 13.65], [1.754, 8.656, 16.072], [2.349, 6.16, 13.172], [7.888, 4.674, 12.848], [7.715, 3.046, 16.805], [3.004, 8.709, 16.964], [4.16, 3.8, 17.364], [6.489, 4.493, 12.158], [10.32, 7.835, 18.431], [8.866, 1.597, 15.059], [10.488, 6.164, 13.745], [6.309, 1.816, 15.124], [6.263, 9.679, 15.167], [3.702, 6.162, 16.633], [5.994, 5.089, 16.125], [5.582, 8.681, 18.225]]}, "run_times": ["melt and quench of 2 cells with the learned potential PET-MAD, 64 runs (168 atoms): 2,691 to 5,800 s each on 4 vCPUs (AMD EPYC, Intel Xeon).", "r²SCAN relaxation, 128 runs (168 atoms): 142 to 1,393 s each on 16 vCPUs (AMD EPYC, Intel Xeon).", "HSE06 single point, 4 runs (168 atoms): 432 to 876 s each on 16 vCPUs (AMD EPYC, Intel Xeon)."]}